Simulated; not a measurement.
{"formula": "Ti8MoGa2", "space_group": "Immm", "property": "orbital make-up of the electronic states", "method": {"name": "r²SCAN, with Löwdin's projections of the states", "program": "our DFT code", "known_error": "In our tests on 61 crystals, our DFT code and VASP agreed within 0.05 eV on a centre and 1 point on a share nine times in ten, but another choice of orbitals often changes a share by 10 to 60% of itself, and typically moves a centre by 0.1 eV, or by 0.3 for an early metal's d and 0.7 for a metal's p."}, "notes": ["Our DFT code projects the states on free atoms' orbitals, made orthogonal by Löwdin's method, and our own script averages over energy, so counts and shares are approximate.", "A shell's centre is the mean energy of the middle 80% of its filled states, over all its element's atoms, and its marks are the means around their 10% and 90% points. Its count includes its share of the bonds, so a formally empty shell has one too.", "Energies are from the Fermi level, and states are counted down to −17 eV. A shell may have gaps between its marks, so its centre is a mean and needn't be a level. Weight in a distant band can pull a mark far out, and the centre too.", "Densities of states are of both spins, and are converged to about 5%, except beside narrow peaks and in dips. Those at the Fermi level are averaged over about 0.1 eV, so beside a steep edge they take in its tail.", "The rest of the states lies in shells that aren't named, such as most elements' outer s, or in no orbital, as between the atoms. Most metals' empty p shells aren't projected on, so their neighbours' counts and shares take in part of that weight.", "The remaining notes are on the crystal's structure and ground state.", "r²SCAN can give a metal moments that are too large, or that the real one lacks, and can choose the wrong order."], "structure": {"cell": {"a": 4.631, "b": 6.076, "c": 13.135}, "sites": [["Ti", "4g", 0, 0.2649, 0], ["Ti", "4i", 0, 0, 0.1733], ["Ti", "8l", 0, 0.2296, 0.3615], ["Mo", "2b", 0, 0.5, 0.5], ["Ga", "4j", 0.5, 0, 0.3131]], "relaxed_in": "r²SCAN", "starting_structure": "a calculated one from the Alexandria database"}, "values": {"filled_shells": {"Ti 3d": {"electrons_per_atom": 2.9, "centre_eV": -1.31, "lower_mark_eV": -3.1, "upper_mark_eV": -0.3}, "Mo 4d": {"electrons_per_atom": 5.6, "centre_eV": -2.06, "lower_mark_eV": -3.0, "upper_mark_eV": -0.9}, "Ga 4s": {"electrons_per_atom": 1.2, "centre_eV": -6.79, "lower_mark_eV": -7.8, "upper_mark_eV": -4.0}, "Ga 4p": {"electrons_per_atom": 2.8, "centre_eV": -2.37, "lower_mark_eV": -4.1, "upper_mark_eV": -0.9}}, "states_at_the_fermi_level_per_eV_per_atom": 0.77, "mean_states_per_eV_per_atom_in_ranges_from_the_fermi_level": {"−1.5 to 0 eV": 1.11, "−0.3 to 0 eV": 0.88, "0 to 0.3 eV": 0.76, "0 to 1.5 eV": 0.94}, "shares_at_the_fermi_level_percent": {"Ti 3d": 85, "Ga 4p": 4, "Mo 4d": 3, "the rest": 8}, "states_at_the_fermi_level_per_eV_per_atom_of_its_element": {"Ti 3d": 0.9, "Mo 4d": 0.23, "Ga 4s": 0.013, "Ga 4p": 0.16}}, "ground_state": {"method": "r²SCAN", "program": "our DFT code", "energy_above_hull_meV_per_atom": 80, "magnetic_order": "antiferromagnetic"}, "notes_on_the_results": {"notes": ["Within 1.5 eV of the Fermi level the density of states, per eV and atom and averaged over about 0.1 eV, is highest (1.56) at −0.60 eV. It stays above half of that from −2.23 to −0.03 eV, which reaches beyond those 1.5 eV. Within 1.5 eV of the Fermi level it is lowest (0.70) at +0.30 eV."]}, "run_times": {"this_property": ["Our DFT code, r²SCAN single point with density of states, with its SCF unconverged (22 atoms, 144 k-points, 770-point k-mesh for the density of states, spin-polarised): 8.5 min on 16 vCPUs (Intel Xeon).", "Our DFT code, r²SCAN single point with density of states (22 atoms, 144 k-points, 770-point k-mesh for the density of states, spin-polarised): 7.1 min on 32 vCPUs (Intel Xeon).", "Our DFT code, r²SCAN single point with density of states (22 atoms, 432 k-points, 770-point k-mesh for the density of states, spin-polarised): 4.7 min on 16 vCPUs (AMD EPYC).", "Together these used 7.3 vCPU-hours."]}}